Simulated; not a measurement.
{"formula": "Ba2Bi2O2Te3", "space_group": "C2/m", "property": "band gap under pressure", "method": {"name": "r²SCAN+rVV10, from cells of slightly less and more volume with the shape and atoms relaxed, at 0 K", "program": "dft", "known_error": "In our tests of r²SCAN on nine mostly stiff crystals without moments, the gap's dE/d ln V was on average 1.0 eV from the measured one and its dE/dP 7 meV per GPa, though a soft crystal's error per GPa can be many times that."}, "notes": ["The slopes leave out spin–orbit coupling, which can change them.", "The remaining notes are on the crystal's structure and ground state.", "Without spin–orbit coupling, the gap in r²SCAN+rVV10 of a compound of Pb, Bi or Po can be far wider than the real one, as it is in PbTe and Bi₂Te₃.", "With spin–orbit coupling a gap in r²SCAN+rVV10 is usually too narrow, so it needn't be nearer the real one than the gap without."], "caution": "Some of these results are doubtful; see the notes after them.", "values": {"gap_slope_with_pressure_meV_per_GPa": null, "gap_slope_with_log_volume_eV": null, "least_direct_gap_slope_with_log_volume_eV": 0.39, "hydrostatic_bulk_modulus_GPa": 35.7}, "structure": {"cell": {"a": 14.518, "b": 4.378, "c": 9.961, "beta": 121.57}, "sites": [["Ba", "4i", 0.1124, 0, 0.4072], ["Bi", "4i", 0.3136, 0, 0.8603], ["O", "4i", 0.3126, 0, 0.648], ["Te", "2a", 0, 0, 0], ["Te", "4i", 0.3637, 0, 0.2655]], "relaxed_in": "r²SCAN+rVV10", "starting_structure": "a calculated one, made by putting other elements into a structure from the Materials Project or the Crystallography Open Database and relaxing it with the learned potential PET-OMat"}, "ground_state": {"method": "r²SCAN+rVV10", "program": "dft", "energy_above_hull_meV_per_atom": 0, "band_gap_eV": 1.5, "band_gap_with_spin_orbit_eV": 0.83, "magnetic_order": "none"}, "notes_on_the_results": {"notes": ["With 2% less and more volume (steps of 0.02 in ln V), and the shape and atoms relaxed, the pressure changes by +0.76 and −0.67 GPa, which is a bulk modulus of 35.7 GPa. Each 1% of volume changes a by 0.45%, b by 0.23% and c by 0.44%, and the angles too.", "The r²SCAN+rVV10 gap changes by −1 meV when squeezed and by −13 meV when stretched. Those make no single slope. The squeezed side alone gives a dE/d ln V of 0.05 eV and the stretched side −0.67, and neither counts as a result.", "The least direct gap changes by −10 meV when squeezed and by +5 meV when stretched, so its dE/d ln V is 0.39 eV and its dE/dP is −10.8 meV per GPa. The two sides differ, so that slope is rough.", "A slope of under 1 eV in the volume is within the method's error, so even its sign is unsure."]}, "run_times": {"this_property": ["r²SCAN+rVV10 relaxation in a fixed cell, 7 runs (9 atoms, 144 k-points): from 15 s (3 steps) to 24 s (5 steps) on 16 vCPUs (AMD EPYC), summing to 2.2 min.", "r²SCAN+rVV10 single point with band energies, 3 runs (9 atoms, 48 k-points, bands at 60 k-points): 8 to 11 s each on 16 vCPUs (AMD EPYC), summing to 27 s.", "Together these used 43 vCPU-minutes."]}}